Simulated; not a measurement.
{"formula": "B2O3", "space_group": "Cmc2_1", "property": "point defect", "of": {"defect": "Al on B's site"}, "method": {"name": "HSE06 supercell at one k-point, with the atoms held where r²SCAN left them after a search in PBEsol, and corrected for its size", "program": "VASP 6.6.1, with our DFT code for the band gap and the permittivities, and pydefect 0.10.1 for the correction"}, "notes": ["Charges from +2 to −4 were calculated, in a supercell of 120 atoms whose images lie 10.0 Å apart. There, at one mean-value k-point, away from Γ, VASP relaxed 25 defect structures with PBEsol, and then, with r²SCAN, the best at each charge that the defect held. A relaxation stops, often at its first step in the second functional, once it is predicted to gain under 4 meV more in the first or 8 meV in the second, and that gain is counted. One that runs out of steps may have up to 50 meV left. The size correction (after Kumagai and Oba) uses a static permittivity of 6.1 to 6.3 by axis.", "VASP then ran HSE06 on six of the defect's structures and on the perfect cell, with the atoms held. Those are the states that were stable in r²SCAN or might become so, and the hybrid hasn't tested any other charge. The valence-band top is the perfect cell's highest level, moved by r²SCAN's step from its k-point to the true top, and the gap of 10.6 eV is HSE06's by our DFT code.", "An electron that might trap itself beside it wasn't sought.", "The remaining notes are on the crystal's structure and ground state.", "The measured crystal that matches it was made under high pressure, and may be only metastable at normal pressure.", "A real form can lie above another if it is made at high pressure or temperature. DFT can also misrank two forms, as r²SCAN puts rutile above anatase, and hcp Co above bcc.", "The gap in r²SCAN is typically 20 to 30% too narrow, by our tests."], "caution": "Some of these results are doubtful; see the notes after them.", "structure": {"cell": {"a": 7.809, "b": 4.617, "c": 4.132}, "sites": [["B", "8b", 0.1651, 0.1591, 0], ["O", "4a", 0, 0.2453, 0.9325], ["O", "8b", 0.2091, 0.1304, 0.3505]], "relaxed_in": "r²SCAN", "starting_structure": "a measured one from the Crystallography Open Database"}, "values": {"stable_charges": null, "transition_levels": null}, "ground_state": {"method": "r²SCAN", "program": "our DFT code", "energy_above_hull_meV_per_atom": 11, "magnetic_order": "none"}, "notes_on_the_results": {"notes": ["Its levels in HSE06 aren't settled, since the study in r²SCAN, with self-interaction taken out, traps a hole on it, and the hybrid binds it less than that study does, and by under 0.6 eV if at all, on a structure from that study.", "Counting from the valence-band top, the study from r²SCAN's energies, in the same gap, has (+1/0) at 1.04 eV; (0/−4) at 7.23 eV. That study's energy at a charge of +1 isn't plain r²SCAN's, whose self-interaction tends to spread a carrier. The trapped hole's energy is taken from its orbital, as calculated in the same structure without that carrier. Not all of that study's levels are settled.", "These further numbers aren't settled. By HSE06's own states, at +1, 0, −1, −2, −3 and −4, (+1/0) lies 0.08 eV above the valence-band top, and (0/−4) lies 3.39 eV below the conduction-band bottom.", "The remaining notes are on the crystal's structure and ground state.", "The crystal lies 11 meV per atom above another structure of this formula, a measured one (COD 1510796) in space group P3_121."], "on_the_method": {"known_error": "This sort of defect wasn't checked systematically, but donors' levels deeper than 0.1 eV were 0.3 eV from measured ones on average, and anion vacancies' 0.5 eV."}}, "run_times": {"this_property": ["Our DFT code, r²SCAN single point (10 atoms, 120 k-points): 6 s on 4 vCPUs (AMD EPYC).", "Our DFT code, HSE06 single point with band energies (10 atoms, 64 k-points, bands at 4 k-points): 16 s on 16 vCPUs (AMD EPYC).", "Our DFT code, r²SCAN single point with band energies (10 atoms, 7×7×7 k-mesh, bands at 4 k-points): 8 s on 4 vCPUs (AMD EPYC).", "Our DFT code, r²SCAN DFPT Γ-point phonons, permittivity and Born charges with their ground state (10 atoms, 120 k-points, further k-points of its own for the field's response): 11 s on 16 vCPUs (AMD EPYC).", "pydefect, finite-size charge corrections, 36 runs: 2 to 5 s each on 4 vCPUs, summing to 1.8 min.", "Its runs, timed or not, include those on the perfect crystal, and the semilocal search for the defect's structures."]}}